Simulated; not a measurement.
{"material": "Fd-3m LaPt₂(111) on Pm-3m Pd₃Sn(111)", "family": "joints between two conductors", "design": {"substrate": "Pd3Sn", "film": "LaPt2", "fit": 1}, "method": "One abrupt interface between two stoichiometric slabs in vacuum, at 0 K, with the film strained to the substrate. Indices are on the axes of each space group's standard setting. Each crystal was relaxed beforehand in r²SCAN+rVV10 in VASP. The learned potential PET-MAD ranked its faces and endings, and with D3 chose the arrangement, and but for magnetic metals and some other magnets set the film's thinning and inner displacements and each slab's far face, which DFT holds as they are. r²SCAN+rVV10 in our DFT code (PAW, 480 eV, dipole correction) relaxed up to 6 Å on each side of the interface, and the same atoms of each slab alone, for up to three pairs of endings. The values are those of the pair with the highest work of separation less the cost of its two cuts, which is the potential's less what the bare slabs gain in DFT.", "check_against_measurements": {"summary": "The works were compared with published values for 30 pairs. The 6 pairs of solid elements, whose values rest on estimated surface energies, were 0.27 J/m² off (root mean square), but the 24 of a metal on a carbide, nitride or boride, mostly measured as liquid drops and then raised by 28% (the median by which the solid metals' calculated surface energies exceed their liquids' measured surface tensions), were 1.3 J/m² too high on average, and their differences hardly beat predicting none (1.15 against 1.26 J/m²). The work functions of 41 faces, nearly all of elements, were 0.31 eV off, and 0.11 eV too low on average. Works between other compounds, and the distance, are unchecked. About a fifth of the library was added after this comparison: most of its magnets, ordered alloys and semimetals, every crystal of over 24 atoms, and those with Pr, Nd or a noble gas.", "properties": {"work of separation": {"bar": "missed, with an error in a change of 1.18 J/m², against a bar of 0.45 and 1.44 for predicting no change", "least_change_taken_as_resolved": "1.45 J/m²"}, "contact potential": {"bar": "missed, with an error in a change of 0.41 eV, against a bar of 0.30 and 0.82 for predicting no change", "least_change_taken_as_resolved": "0.45 eV"}}}, "warnings": ["Nothing tests how far the two crystals would react in time, or whether this interface could be grown. Other faces, endings or oxygen contents can give very different values."], "substrate": {"formula": "Pd3Sn", "space_group": "Pm-3m", "lattice_lengths_A": [3.993, 3.993, 3.993], "face": "(111)", "cells_in_the_ending": 1, "outer_planes_before_relaxing": "Pd₃Sn, Pd₃Sn at 2.3 Å", "on_the_relaxed_bare_face": "each element's outermost atom lies at a depth of 0.0 Å for Sn and 0.0 Å for Pd", "bare_work_function_eV": 4.73}, "film": {"formula": "LaPt2", "space_group": "Fd-3m", "lattice_lengths_A": [7.801, 7.801, 7.801], "face": "(111)", "cells_in_the_ending": 1, "outer_planes_before_relaxing": "La, Pt at 0.6 Å, La at 1.1 Å, Pt₃ at 2.8 Å", "on_the_relaxed_bare_face": "each element's outermost atom lies at a depth of 0.0 Å for La and 0.5 Å for Pt", "note": "The lattice lengths are the unstrained crystal's, and the bare levels the strained film's.", "bare_work_function_eV": 3.48}, "fit": "1 cell of LaPt₂(111) on 1 of Pd₃Sn(111), with [1-10] along [10-1], in 27.6 Å² and 38 atoms; the film is strained by +2.4% and +2.4% in the plane and −1.9% along its normal", "values": {"work_of_separation_J_per_m2": 3.0, "shortest_distance_across_A": 2.58, "contact_potential_eV": -1.25}, "standard_errors": {"work_of_separation_J_per_m2": 0.01, "contact_potential_eV": 0.17, "shortest_distance_across_A": 0.08}, "definitions": {"work_of_separation_J_per_m2": "The energy to part the interface into two relaxed slabs, with the film still strained.", "shortest_distance_across_A": "The shortest distance between an atom of the substrate and one of the film.", "contact_potential_eV": "The film's work function less the substrate's, on the bare faces that join.", "standard_errors": "Rough allowances for tied endings, a field in a slab, charge in r²SCAN's bands or a semimetal's gap on the k-mesh. They aren't statistical, and leave out the method's own error."}, "search": ["the learned potential PET-MAD, with D3's dispersion, relaxed 48 placings of 3 pairs of endings, and has a work of separation of 3.19 J/m² for this one", "Pd₃Sn ends, before relaxing and in one cell of its face, in Pd₃Sn, Pd₃Sn at 2.3 Å", "LaPt₂ ends, before relaxing and in one cell of its face, in La, Pt at 0.6 Å, La at 1.1 Å, Pt₃ at 2.8 Å"], "other_endings": ["in the same DFT with LaPt₂ ending in Pt, La at 0.6 Å, Pt₃ at 2.3 Å, which ranks 0.01 J/m² behind: contact potential −0.90 eV and work of separation 2.99 J/m², with a bare work function of 3.83 eV for LaPt₂ and Pt–Pd nearest across (its joined cell's furthest atom, of La, moved 0.17 Å)", "in the same DFT with LaPt₂ ending in La, Pt₃ at 1.7 Å, which ranks 0.84 J/m² behind: contact potential −2.35 eV and work of separation 2.10 J/m², with a bare work function of 2.38 eV for LaPt₂ and La–Pd nearest across (its joined cell's furthest atom, of La, moved 0.13 Å)", "another pair of endings ties with the first, in this ranking or in the potential's alone, so its values could have come first"], "bonding": "shortest distance across 2.58 Å (La–Pd, the film's atom first); contacts within 1.17 times their covalent radii and 0.7 Å of both atoms' shortest: La–Pd 18.1 per nm² at 2.58–3.22 Å, Pt–Sn 3.6 per nm² at 2.75 Å, Pt–Pd 7.2 per nm² at 2.91 Å", "structure": {"cell_A": [[5.647, 0.0, 0.0], [-2.824, 4.89, 0.0], [0.0, 0.0, 35.84]], "symbols": "Pd Pd Pd Sn Pd Pd Pd Sn Pd Pd Pd Sn Pd Pd Pd Sn Pd Pd Pd Sn Pt Pt Pt La Pt La Pt Pt Pt La Pt La Pt Pt Pt La Pt La", "substrate_atoms": 20, "positions_from_the_learned_potential_A": [[4.24, 0.81, 6.69], [2.82, 3.26, 6.68], [1.41, 0.81, 6.68], [-0.0, 3.26, 6.59], [1.4, 2.45, 8.93], [-0.0, 4.89, 8.94], [-1.41, 2.45, 8.94], [-2.82, 4.89, 8.92], [-1.41, 4.08, 11.22], [-0.0, 1.63, 11.22], [1.41, 4.08, 11.22], [2.82, 1.63, 11.22], [4.28, 0.79, 13.64], [2.91, 3.25, 13.48], [1.47, 0.75, 13.47], [-0.03, 3.28, 13.48], [1.42, 2.44, 15.51], [2.84, 0.02, 16.1], [4.22, 2.42, 16.1], [-2.79, 4.88, 15.87], [2.52, 0.14, 29.24], [3.96, 2.65, 29.24], [5.41, 0.15, 29.25], [1.14, 2.61, 28.35], [3.96, 0.97, 27.13], [-1.69, 4.24, 26.66], [-0.26, 1.79, 24.98], [1.14, 4.24, 24.98], [2.55, 1.78, 24.97], [-1.68, 4.23, 23.29], [1.14, 2.6, 22.79], [3.97, 0.97, 22.3], [2.56, 3.44, 20.6], [1.14, 0.96, 20.59], [-0.29, 3.43, 20.59], [3.92, 1.01, 18.91], [-1.73, 4.26, 18.31], [1.11, 2.63, 18.07]], "relaxed_positions_A": [[4.24, 0.81, 6.69], [2.82, 3.26, 6.68], [1.41, 0.81, 6.68], [-0.0, 3.26, 6.59], [1.4, 2.45, 8.93], [-0.0, 4.89, 8.94], [-1.41, 2.45, 8.94], [-2.82, 4.89, 8.92], [-1.41, 4.08, 11.22], [0.0, 1.63, 11.22], [1.41, 4.08, 11.22], [2.82, 1.63, 11.22], [4.3, 0.78, 13.73], [2.92, 3.23, 13.49], [1.49, 0.75, 13.49], [-0.03, 3.28, 13.43], [1.39, 2.46, 15.5], [2.83, 0.04, 16.13], [4.21, 2.42, 16.13], [-2.77, 4.86, 15.93], [2.51, 0.15, 29.29], [3.96, 2.65, 29.29], [5.41, 0.15, 29.29], [1.13, 2.61, 28.39], [3.96, 0.97, 27.17], [-1.69, 4.24, 26.71], [-0.27, 1.79, 25.03], [1.14, 4.24, 25.03], [2.55, 1.79, 25.02], [-1.68, 4.23, 23.34], [1.14, 2.6, 22.85], [3.95, 0.98, 22.32], [2.55, 3.43, 20.64], [1.13, 0.97, 20.64], [-0.28, 3.42, 20.64], [3.9, 1.01, 18.93], [-1.7, 4.25, 18.39], [1.13, 2.61, 18.06]], "largest_force_eV_per_A": 0.01}, "run_times": ["structure search with the learned potential PET-MAD and D3 (38 atoms): 125 s on 16 vCPUs (AMD EPYC).", "r²SCAN+rVV10 relaxation of a slab in our DFT code, 5 runs (18 to 38 atoms): 23 to 95 s each on 16 vCPUs (AMD EPYC).", "r²SCAN+rVV10 single point of a slab in our DFT code, 5 runs (18 to 38 atoms): 47 to 182 s each on 16 vCPUs (AMD EPYC, Intel Xeon).", "r²SCAN+rVV10 relaxation of a slab in our DFT code, 2 runs (18 atoms): 80 to 406 s each on 16 vCPUs (Intel Xeon).", "r²SCAN+rVV10 single point of a slab in our DFT code, 2 runs (18 atoms): 88 to 139 s each on 16 vCPUs (AMD EPYC, Intel Xeon)."]}